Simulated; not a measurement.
{"formula": "HfNbN", "space_group": "P4/nmm", "property": "orbital make-up of the electronic states", "method": {"name": "r²SCAN, with Löwdin's projections of the states", "program": "our DFT code", "known_error": "In our tests on 61 crystals, our DFT code and VASP agreed within 0.05 eV on a centre and 1 point on a share nine times in ten, but another choice of orbitals often changes a share by 10 to 60% of itself, and typically moves a centre by 0.1 eV, or by 0.3 for an early metal's d and 0.7 for a metal's p."}, "notes": ["Our DFT code projects the states on free atoms' orbitals, made orthogonal by Löwdin's method, and our own script averages over energy, so counts and shares are approximate.", "A shell's centre is the mean energy of the middle 80% of its filled states, over all its element's atoms, and its marks are the means around their 10% and 90% points. Its count includes its share of the bonds, so a formally empty shell has one too.", "What a shell has below the lowest energy that is counted, as in the 2s bands of N, O and F, is left out, so its count can be short.", "Energies are from the Fermi level, and states are counted down to −12 eV. A shell may have gaps between its marks, so its centre is a mean and needn't be a level. Weight in a distant band can pull a mark far out, and the centre too.", "Densities of states are of both spins, and are converged to about 5%, except beside narrow peaks and in dips. Those at the Fermi level are averaged over about 0.1 eV, so beside a steep edge they take in its tail.", "The rest of the states lies in shells that aren't named, such as most elements' outer s, or in no orbital, as between the atoms. Most metals' empty p shells aren't projected on, so their neighbours' counts and shares take in part of that weight.", "These states are calculated without spin–orbit coupling, which would split Hf 5d."], "structure": {"origin_choice": 2, "cell": {"a": 3.285, "c": 7.812}, "sites": [["Hf", "2c", 0.25, 0.25, 0.149], ["Nb", "2c", 0.25, 0.25, 0.5852], ["N", "2c", 0.25, 0.25, 0.8688]], "relaxed_in": "r²SCAN", "starting_structure": "a calculated one from the Alexandria database"}, "values": {"filled_shells": {"Hf 5d": {"electrons_per_atom": 2.4, "centre_eV": -3.74, "lower_mark_eV": -6.6, "upper_mark_eV": -0.7}, "Nb 4d": {"electrons_per_atom": 4.2, "centre_eV": -1.95, "lower_mark_eV": -4.3, "upper_mark_eV": -0.5}, "N 2p": {"electrons_per_atom": 4.1, "centre_eV": -5.37, "lower_mark_eV": -6.9, "upper_mark_eV": -3.4}}, "states_at_the_fermi_level_per_eV_per_atom": 0.49, "mean_states_per_eV_per_atom_in_ranges_from_the_fermi_level": {"−1.5 to 0 eV": 0.59, "−0.3 to 0 eV": 0.38, "0 to 0.3 eV": 0.51, "0 to 1.5 eV": 0.42}, "shares_at_the_fermi_level_percent": {"Nb 4d": 56, "Hf 5d": 29, "N 2p": 9, "the rest": 6}, "states_at_the_fermi_level_per_eV_per_atom_of_its_element": {"Hf 5d": 0.42, "Nb 4d": 0.81, "N 2p": 0.13}}, "ground_state": {"method": "r²SCAN", "program": "our DFT code", "energy_above_hull_meV_per_atom": 45, "magnetic_order": "none"}, "notes_on_the_results": {"notes": ["Within 1.5 eV of the Fermi level the density of states, per eV and atom and averaged over about 0.1 eV, is highest (1.04) at −0.70 eV. It stays above half of that from −2.03 to −0.53 eV, which reaches beyond those 1.5 eV. Within 1.5 eV of the Fermi level it is lowest (0.25) at −0.35 eV."]}, "run_times": {"this_property": ["Our DFT code, r²SCAN single point with density of states (6 atoms, 605 k-points, 3,600-point k-mesh for the density of states): 63 s on 4 vCPUs (Intel Xeon)."]}}